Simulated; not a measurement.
{"formula": "LuPdZn", "space_group": "P-62m", "property": "Bader charges", "method": {"name": "r²SCAN, with Bader's analysis of the density", "program": "our DFT code", "known_error": "In our tests on over 100 crystals, our DFT code's and VASP's mean charges of an element differed by 0.01 e in the median, and by about 0.3 e at most, in perchlorates, where our DFT code's match a calculation with all the electrons."}, "notes": ["Sites are numbered by element in the order of the structure's list, and are given only where an element's atoms differ by 0.05 e or more.", "A Bader charge is not an oxidation state: in a salt it's usually smaller, and in an alloy it also counts how the atoms share the space.", "Our own script averages the atoms' charges, and gives any maximum of the density on a bond between two like atoms of a non-metal or metalloid to those atoms.", "Electrons between the atoms, as in an electride, count as an atom's unless the density has a maximum there.", "The remaining notes are on the crystal's structure and ground state.", "A real form can lie above another if it is made at high pressure or temperature. DFT can also misrank two forms, as r²SCAN puts rutile above anatase, and hcp Co above bcc."], "caution": "The crystal's structure or ground state is in some doubt; see the notes after the results.", "values": {"mean_charges_e": {"Lu": 1.64, "Pd": -1.46, "Zn": -0.18}, "charges_of_unlike_sites_e": {"Pd1": -1.2, "Pd2": -1.59}, "mean_basin_volumes_Å3": {"Lu": 15.0, "Pd": 23.7, "Zn": 17.0}}, "structure": {"cell": {"a": 7.153, "c": 3.768}, "sites": [["Lu", "3f", 0.4033, 0, 0], ["Pd", "1a", 0, 0, 0], ["Pd", "2d", "1/3", "2/3", 0.5], ["Zn", "3g", 0.7457, 0, 0.5]], "relaxed_in": "r²SCAN", "starting_structure": "a calculated one from the Materials Project"}, "ground_state": {"method": "r²SCAN", "program": "our DFT code", "energy_above_hull_meV_per_atom": 15, "magnetic_order": "none"}, "notes_on_the_results": {"notes": ["The remaining notes are on the crystal's structure and ground state.", "The crystal lies 15 meV per atom above another structure of this formula, one built by analogy with a form of TmPdZn, in space group Pnma."]}, "run_times": {"this_property": ["Our DFT code, r²SCAN single point with Bader charges (9 atoms, 637 k-points): 45 s on 4 vCPUs (AMD EPYC)."]}}